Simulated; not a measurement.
{"formula": "Rb2Se2O7", "space_group": "C2/c", "property": "spin–orbit splittings at the band edges", "method": {"name": "r²SCAN with spin–orbit coupling", "program": "dft", "known_error": "In our tests on 11 semiconductors with no atom heavier than tellurium, r²SCAN's split-off energies were typically 5% under the measured ones (in Carrier and Wei, arXiv:cond-mat/0403409), while its gaps are usually too narrow, and its spin splittings have had only one test against measurement (Sakano et al., arXiv:1205.3005)."}, "notes": ["The bands, and so the gap, were made self-consistent with spin–orbit coupling, with no atom moved.", "The crystal has an inversion, which with time reversal keeps every level twofold, so no band's spins are split.", "Coordinates of k are in the reciprocal axes of the conventional cell.", "The remaining notes are on the crystal's structure and ground state.", "The gap in r²SCAN is typically 20 to 30% too narrow, by our tests."], "caution": "The crystal's structure or ground state is in some doubt; see the notes after the results.", "structure": {"cell": {"a": 13.161, "b": 7.807, "c": 7.807, "beta": 94.01}, "sites": [["Rb", "8f", 0.1453, 0.1457, 0.3601], ["Se", "8f", 0.1046, 0.3232, 0.8645], ["O", "4e", 0, 0.5656, 0.25], ["O", "8f", 0.0561, 0.2066, 0.0101], ["O", "8f", 0.1574, 0.2062, 0.7239], ["O", "8f", 0.1729, 0.4837, 0.9343]], "relaxed_in": "r²SCAN", "starting_structure": "a calculated one from the Materials Project"}, "values": {"r²SCAN_gap_without_the_coupling_eV": 4.07, "r²SCAN_gap_with_the_coupling_eV": 4.07, "valence_top_at": "near k = (0.42, 0.42, 0.17)", "conduction_bottom_at": "Γ", "valence_spin_splitting_meV": 0, "valence_spin_splitting_coefficient_α_eV_Å": 0, "conduction_spin_splitting_meV": 0, "conduction_spin_splitting_coefficient_α_eV_Å": 0}, "ground_state": {"method": "r²SCAN", "program": "dft", "energy_above_hull_meV_per_atom": 0, "magnetic_order": "none"}, "notes_on_the_results": {"notes": ["Without the coupling, neither edge is a threefold level that lies clear of the other bands, so no split-off energy is given.", "The remaining notes are on the crystal's structure and ground state.", "Learned potentials relaxed some other structures of this formula and put them higher, and DFT didn't calculate them, so one may still be lower."]}, "run_times": {"this_property": ["r²SCAN+SOC single point with band energies (22 atoms, 24 k-points, with a search for the band edges over many further k-points): 24 s on 16 vCPUs (AMD EPYC)."]}}